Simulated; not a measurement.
{"material": "amorphous Al₂O₃", "defect": "interstitial Ti", "method": "These results are calculated by density functional theory, in the hybrid HSE06 unless a key names another functional. The film is modelled by 6 periodic cells, with no surface, which were chosen from 8 for a low energy and a wide gap. First the learned potential PET-MAD-S 1.6 quenched them from the melt at about 60 K/ps, with springs to keep hot anions from pairing. r²SCAN then aged each by keeping whichever of over 100 local disturbances lowered it, and r²SCAN+rVV10 relaxed it to zero stress. Plain r²SCAN then relaxed its atoms once more. Each site is a random hollow of a cell. The film only relaxes about the defect, and isn't melted or annealed with it, so an impurity that was there during growth may be bonded otherwise. The search can move the defect by a bond or more, and to another place at each charge. Our plane-wave PAW DFT code relaxed each charge at fixed volume and spin, first in r²SCAN (500 eV) from distorted starts and from the neighbouring charges' structures, and then in HSE06 (450 eV) from the best of those, at the k-point (¼, ¼, ¼), with Γ too for the band edges. Spin–orbit coupling and zero-point motion are left out. Charged cells have Kumagai and Oba's correction, and vertical levels that of Gake et al., both in our own code, with the film's dielectric constants from perturbation theory in r²SCAN, at Γ in one to three of its cells.", "known_error": "In our tests, mostly on vacancies, H and main-group guests in oxides and nitrides, a site's thermodynamic level in HSE06 moved by 0.05 eV in VASP at the same structures (root mean square), by 0.2 in a cell four times as large, and by 0.2 with 60% more starts, which moved a mean of six sites by 0.1. Most hardly moved, and a few by 1 eV or more. Those starts moved HSE06's vertical levels by 0.4 eV, and formation energies in both HSE06 and r²SCAN by 0.2, apart from two sites in Si₃N₄. Where we compared them, HSE06's gaps of such cells lay from about 1.5 eV under measured ones (SiO₂ and AlN) to about 1 over (Nb₂O₅), so whether a level near an edge is in a real film's gap isn't settled.", "check_against_measurements": "In HSE06, eleven vertical levels in amorphous oxides were 0.9 eV from measured absorption, photoemission and detrapping energies (root mean square), which misses our bar of 0.6, though an absorption also has the attraction that these leave out. The error in a change was 1.2 eV, against 2.1 for predicting none. HSE06's thermodynamic levels in two silicate glasses failed against redox potentials in melts: under 80% of pairs were in order, and changes were worse than predicting none. A melt compensates each charge and these cells don't, and the errors follow the defect's charge, by about 1 eV for each unit.", "definitions": "A level is the Fermi level at which two relaxed charges are equal in energy, whatever barrier lies between them. A vertical level keeps the atoms of its first charge, and has no attraction between electron and hole. Each method's edges are its own highest filled and lowest empty levels of the same cell with nothing added. They can be tail states, and they and the film's own traps can lie on the miscoordinated atoms that a fast quench leaves. U is the level at which a charge gains an electron less that at which it loses one. It is given only at sites where every carrier is on or beside the defect, and the spin on the Ti changes in both steps with no bond between anions made or broken, so its mean needn't be the difference of the mean levels. A carrier counts as spread if under about half of it lies in a sphere of 15 atoms' volume. So small a cell can't hold a shallow, hydrogen-like state. A state with no unpaired electron is spin-restricted. Each method has its own state of each charge, which is the lowest that it found, except that one with a spread carrier has to be 0.7 eV lower to count, and one with a carrier trapped elsewhere 0.5 eV. Charges that weren't tried can be lower, as the film itself can trap further carriers. A bond is any contact within 0.45 Å of the covalent radii's sum that no third atom bridges at over 80°. Formation energies have the Fermi level at the method's own valence edge, and exchange atoms with ω-Ti. They leave out what the glass itself gained, where undoing the defect shows a gain. If the Ti held all the change, its formal valence would be the charge. An atom's spin or share is that in its Voronoi cell.", "charges_tried": ["+3", "+2", "+1", "0"], "charges_left_out_as_too_large_for_the_cell": ["+4"], "site": "1 of 6", "place_angstrom": [6.82, 6.51, 7.11], "the_host_cells_atoms_by_number_of_bonds_in_r2scan": {"Al": {"4": 16, "5": 25, "6": 3}, "O": {"3": 57, "4": 9}}, "structure_before_relaxing_made_from_the_r2scan_host": {"lattice_angstrom": [[10.449, 0.259, -0.019], [0.262, 10.756, 0.165], [-0.018, 0.166, 10.526]], "positions_angstrom": {"Al1": [6.58, 10.98, 6.12], "Al2": [1.52, 3.31, 2.31], "Al3": [10.37, 10.93, 10.51], "Al4": [8.77, 9.14, 6.63], "Al5": [0.96, 8.06, 4.69], "Al6": [7.98, 6.15, 5.68], "Al7": [7.41, 5.79, 0.95], "Al8": [1.61, 1.05, 4.25], "Al9": [8.69, 9.91, 3.99], "Al10": [6.87, 8.11, 9.58], "Al11": [3.22, 6.97, 6.41], "Al12": [0.59, 3.12, 9.96], "Al13": [7.49, 10.69, 8.89], "Al14": [1.97, 8.17, 0.34], "Al15": [7.81, 3.78, 6.49], "Al16": [9.69, 1.61, 2.25], "Al17": [3.84, 7.44, 8.91], "Al18": [6.01, 8.2, 6.85], "Al19": [8.77, 5.45, 8.91], "Al20": [4.64, 2.1, 4.0], "Al21": [2.36, 0.94, 8.54], "Al22": [9.95, 7.95, 9.27], "Al23": [9.3, 7.01, 3.03], "Al24": [0.28, 5.63, 0.72], "Al25": [6.92, 1.86, 1.5], "Al26": [3.53, 3.02, 10.41], "Al27": [8.29, 2.46, 8.82], "Al28": [2.07, 0.73, 1.0], "Al29": [0.48, 2.52, 6.94], "Al30": [1.43, 8.69, 7.69], "Al31": [2.34, 6.33, 3.1], "Al32": [4.79, 7.46, 1.51], "Al33": [3.37, 9.71, 3.6], "Al34": [5.03, 2.28, 7.23], "Al35": [3.55, 10.23, 6.75], "Al36": [7.92, 4.07, 3.42], "Al37": [2.69, 4.0, 5.0], "Al38": [4.94, 5.2, 5.42], "Al39": [5.03, 4.35, 2.28], "Al40": [3.0, 4.25, 7.91], "Al41": [9.11, 1.53, 5.36], "Al42": [6.05, 3.78, 9.64], "Al43": [5.94, 10.16, 3.1], "Al44": [8.3, 9.64, 1.15], "O45": [1.94, 4.58, 3.37], "O46": [7.37, 9.26, 7.85], "O47": [2.87, 2.28, 4.47], "O48": [5.61, 1.81, 5.51], "O49": [8.24, 3.07, 4.85], "O50": [7.26, 5.09, 9.97], "O51": [0.45, 1.38, 5.6], "O52": [5.01, 6.96, 5.99], "O53": [10.07, 8.86, 7.75], "O54": [2.48, 8.13, 3.67], "O55": [6.75, 4.95, 2.36], "O56": [8.8, 0.74, 9.12], "O57": [8.7, 5.3, 7.07], "O58": [3.09, 5.77, 5.11], "O59": [8.58, 5.74, 4.06], "O60": [0.42, 1.44, 0.49], "O61": [3.13, 1.2, 10.1], "O62": [4.38, 0.35, 3.52], "O63": [6.9, 3.4, 7.97], "O64": [2.2, 10.81, 2.81], "O65": [1.96, 10.34, 7.85], "O66": [0.55, 2.14, 3.14], "O67": [9.4, 3.76, 9.33], "O68": [7.03, 10.84, 1.94], "O69": [7.63, 7.79, 6.01], "O70": [8.44, 10.92, 6.26], "O71": [6.68, 4.94, 5.61], "O72": [0.93, 1.95, 8.52], "O73": [2.21, 3.86, 9.5], "O74": [0.57, 3.97, 1.0], "O75": [9.1, 6.2, 1.45], "O76": [1.55, 7.63, 6.25], "O77": [3.39, 8.48, 7.52], "O78": [3.28, 6.01, 8.01], "O79": [5.64, 2.51, 2.51], "O80": [9.16, 0.23, 1.28], "O81": [1.66, 3.81, 6.61], "O82": [7.11, 9.7, 10.31], "O83": [8.29, 7.22, 9.16], "O84": [4.59, 4.06, 4.02], "O85": [6.38, 7.2, 0.72], "O86": [4.09, 6.06, 2.31], "O87": [1.51, 6.75, 1.33], "O88": [4.86, 3.98, 0.5], "O89": [5.26, 9.76, 6.36], "O90": [4.51, 3.19, 8.81], "O91": [9.11, 2.58, 7.05], "O92": [0.46, 6.75, 3.66], "O93": [5.56, 7.6, 8.55], "O94": [9.7, 9.16, 10.57], "O95": [8.35, 2.8, 2.16], "O96": [4.81, 8.87, 2.59], "O97": [3.57, 1.15, 7.28], "O98": [8.56, 8.64, 2.68], "O99": [4.19, 3.9, 6.51], "O100": [6.98, 2.36, 10.28], "O101": [3.71, 7.99, 10.61], "O102": [1.62, 10.07, 10.91], "O103": [6.21, 0.95, 7.76], "O104": [2.65, 10.26, 5.2], "O105": [9.19, 0.72, 3.74], "O106": [2.79, 2.45, 1.48], "O107": [7.01, 10.05, 4.48], "O108": [9.82, 9.03, 5.05], "O109": [10.35, 6.18, 9.54], "O110": [1.44, 7.9, 9.27], "Ti111": [6.82, 6.51, 7.11]}}, "gap_in_hse06_ev": 5.67, "gap_in_r2scan_ev": 4.57, "levels": [{"charges": "+3/+2", "above_valence_edge_in_hse06_ev": 3.57, "below_conduction_edge_in_hse06_ev": 2.11, "above_valence_edge_in_r2scan_ev": 2.78}, {"charges": "+2/+1", "above_valence_edge_in_hse06_ev": 4.41, "below_conduction_edge_in_hse06_ev": 1.26, "above_valence_edge_in_r2scan_ev": 3.49}, {"charges": "+1/0", "above_valence_edge_in_hse06_ev": 5.44, "below_conduction_edge_in_hse06_ev": 0.23, "above_valence_edge_in_r2scan_ev": 4.59}], "vertical_levels": [{"from_charge": "+3", "to_charge": "+2", "above_valence_edge_in_hse06_ev": 4.91, "below_conduction_edge_in_hse06_ev": 0.76}, {"from_charge": "+2", "to_charge": "+3", "above_valence_edge_in_hse06_ev": 0.85, "below_conduction_edge_in_hse06_ev": 4.82}, {"from_charge": "+1", "to_charge": "+2", "above_valence_edge_in_hse06_ev": 3.07, "below_conduction_edge_in_hse06_ev": 2.6}], "u_by_charge_in_hse06_ev": {"+2": 0.84, "+1": 1.03}, "states_in_hse06": [{"charge": "+3", "unpaired_electrons": 1, "carriers": "on or beside the defect", "lowest_of_the_charges_tried_at_fermi_levels": "below 3.57 eV", "formation_energy_in_r2scan_ev": -6.3, "correction_included_in_hse06_ev": 2.28, "bonds_of_the_added_Ti": "O at 1.88, O at 1.94, O at 1.99, O at 2.14, O at 2.25, O at 2.62 Å", "atoms_with_most_spin": [{"atom": "Ti111", "spin": 0.89}], "unpaired_electrons_tried_in_either_method": [1], "starts": {"HSE06": 1, "r²SCAN": 9}, "largest_force_ev_per_angstrom": 0.044, "relaxed_positions_of_atoms_that_moved_over_0.15_angstrom": {"Al3": [10.37, 11.11, 10.36], "Al4": [8.86, 9.27, 6.4], "Al5": [1.15, 8.34, 4.82], "Al6": [9.48, 6.29, 5.29], "Al7": [7.27, 5.74, 1.19], "Al8": [1.47, 1.0, 4.16], "Al9": [8.81, 9.97, 3.87], "Al10": [6.66, 7.92, 9.84], "Al11": [3.38, 7.0, 6.57], "Al13": [7.54, 10.62, 8.69], "Al14": [1.48, 8.25, 0.39], "Al15": [7.93, 3.93, 6.43], "Al17": [3.43, 7.52, 9.18], "Al18": [5.32, 8.74, 7.36], "Al19": [8.58, 5.26, 8.91], "Al20": [4.61, 1.93, 3.98], "Al21": [2.23, 0.75, 8.73], "Al22": [9.52, 7.95, 9.15], "Al23": [9.71, 7.09, 2.75], "Al24": [0.03, 5.66, 0.61], "Al31": [2.77, 6.18, 3.56], "Al32": [4.59, 7.39, 1.61], "Al34": [4.86, 2.11, 7.25], "Al35": [3.26, 10.37, 6.65], "Al36": [8.07, 4.03, 3.35], "Al37": [2.66, 3.74, 5.15], "Al38": [4.98, 4.83, 5.39], "Al39": [5.05, 4.14, 2.31], "O45": [1.92, 4.59, 3.65], "O46": [7.14, 9.28, 7.42], "O47": [2.84, 2.08, 4.53], "O50": [7.2, 5.17, 10.15], "O52": [5.28, 7.22, 6.41], "O54": [2.51, 7.98, 3.66], "O55": [6.69, 4.85, 2.56], "O57": [8.94, 5.42, 6.83], "O58": [3.47, 5.84, 5.21], "O59": [8.98, 5.5, 3.8], "O63": [7.22, 3.84, 8.12], "O65": [1.79, 10.31, 7.78], "O68": [7.04, 10.69, 1.86], "O69": [8.41, 7.65, 5.73], "O71": [6.62, 5.06, 5.82], "O72": [0.86, 1.86, 8.63], "O74": [0.64, 4.12, 1.0], "O75": [8.92, 6.27, 1.36], "O79": [5.62, 2.34, 2.48], "O82": [7.39, 9.5, 10.1], "O83": [7.87, 7.14, 8.73], "O84": [4.51, 3.84, 4.02], "O85": [6.23, 7.16, 0.91], "O86": [4.1, 5.89, 2.41], "O87": [0.79, 6.97, 1.53], "O89": [4.99, 10.06, 6.28], "O92": [0.25, 6.86, 4.27], "O93": [5.19, 8.03, 9.02], "O94": [9.88, 9.11, 10.48], "O97": [3.35, 1.14, 7.39], "O98": [8.83, 8.69, 2.6], "O99": [4.07, 3.76, 6.5], "O101": [3.3, 7.89, 10.96], "O102": [1.6, 10.23, 10.64], "O104": [2.4, 10.07, 5.09], "O105": [9.11, 0.85, 3.65], "O108": [10.07, 9.48, 5.04], "O109": [10.03, 6.29, 9.45], "O110": [1.59, 7.82, 9.23], "Ti111": [7.13, 6.74, 6.76]}}, {"charge": "+2", "unpaired_electrons": 2, "carriers": "on or beside the defect", "lowest_of_the_charges_tried_at_fermi_levels": "above 3.57 eV and below 4.41 eV", "formation_energy_in_r2scan_ev": -3.52, "correction_included_in_hse06_ev": 1.4, "bonds_of_the_added_Ti": "O at 2.13, O at 2.24, O at 2.25, O at 2.33, O at 2.34, O at 2.62, O at 2.63 Å", "atoms_with_most_spin": [{"atom": "Ti111", "spin": 1.73}], "unpaired_electrons_tried_in_either_method": [0, 2], "starts": {"HSE06": 2, "r²SCAN": 14}, "largest_force_ev_per_angstrom": 0.038, "relaxed_positions_of_atoms_that_moved_over_0.15_angstrom": {"Al17": [3.66, 7.52, 8.97], "O50": [7.11, 5.14, 9.84], "O52": [5.11, 6.85, 6.16], "O57": [8.58, 5.38, 7.13], "O71": [6.63, 4.98, 5.76], "O78": [3.46, 5.97, 8.05], "O110": [1.7, 7.86, 9.22], "Ti111": [6.07, 5.68, 7.82]}}, {"charge": "+1", "unpaired_electrons": 3, "carriers": "on or beside the defect", "lowest_of_the_charges_tried_at_fermi_levels": "above 4.41 eV and below 5.44 eV", "formation_energy_in_r2scan_ev": -0.03, "correction_included_in_hse06_ev": 0.44, "bonds_of_the_added_Ti": "O at 2.19, O at 2.32, O at 2.34, O at 2.43, O at 2.44, O at 2.57 Å", "atoms_with_most_spin": [{"atom": "Ti111", "spin": 2.26}, {"atom": "Al42", "spin": 0.16, "from_the_added_atom_angstrom": 2.5, "bonds": "O at 1.77, O at 1.79, O at 1.83, O at 1.86, O at 2.07 Å"}], "other_minima": [{"uncorrected_energy_over_this_in_hse06_ev": 0.08, "unpaired_electrons": 3}], "unpaired_electrons_tried_in_either_method": [1, 3], "starts": {"HSE06": 2, "r²SCAN": 15}, "largest_force_ev_per_angstrom": 0.032, "relaxed_positions_of_atoms_that_moved_over_0.15_angstrom": {"Al17": [3.62, 7.58, 8.97], "Al31": [2.27, 6.38, 2.94], "Al37": [2.59, 4.02, 4.86], "Al40": [2.88, 4.33, 7.84], "Al42": [6.03, 3.66, 9.82], "O58": [3.13, 5.67, 5.24], "O79": [5.72, 2.51, 2.64], "O88": [4.83, 3.86, 0.62], "O90": [4.69, 2.79, 9.03], "O99": [4.41, 4.0, 6.84], "O100": [7.12, 2.36, 10.36], "O110": [1.7, 7.9, 9.21], "Ti111": [5.6, 5.49, 8.16]}}, {"charge": "0", "unpaired_electrons": 2, "carriers": "on or beside the defect", "lowest_of_the_charges_tried_at_fermi_levels": "above 5.44 eV", "formation_energy_in_r2scan_ev": 4.56, "bonds_of_the_added_Ti": "O at 2.13, O at 2.23, O at 2.33, O at 2.40, O at 2.49, O at 2.62 Å", "atoms_with_most_spin": [{"atom": "Ti111", "spin": 1.69}], "other_minima": [{"uncorrected_energy_over_this_in_hse06_ev": 0.3, "unpaired_electrons": 4}], "unpaired_electrons_tried_in_either_method": [0, 2, 4], "starts": {"HSE06": 2, "r²SCAN": 22}, "largest_force_ev_per_angstrom": 0.021, "relaxed_positions_of_atoms_that_moved_over_0.15_angstrom": {"Al17": [4.04, 7.02, 9.01], "Al42": [5.85, 3.9, 9.72], "O46": [7.43, 9.36, 7.74], "O52": [5.13, 6.77, 6.3], "O63": [6.88, 3.59, 7.94], "O78": [2.99, 5.95, 7.99], "O88": [4.76, 3.83, 0.63], "O90": [4.46, 3.02, 8.87], "O93": [5.64, 7.81, 8.56], "O94": [9.55, 9.19, 10.51], "Ti111": [6.33, 5.84, 8.15]}}]}